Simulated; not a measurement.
{"reaction": "[Co(CH₂N₅)(H₂O)₅]²⁺ + CH₂N₅⁻ ⇌ [Co(CH₂N₅)(CH₃N₅)(OH)(H₂O)₃]⁺ + H₂O", "what": "Binding of CH₂N₅⁻, to give Co(III) with 2 × 5-aminotetrazolate, at a net charge of +1", "ligand": {"name": "5-aminotetrazolate", "as_a_neutral_molecule": "CH₃N₅", "SMILES_without_its_movable_protons,_and_with_its_donors_numbered": "Nc1[n-:1][n:2][n:3][n:4]1"}, "about": "An equilibrium in water at 25 °C and infinite dilution, of the sort that decides what wet etches, cleans and polishes dissolve and keep in solution. A complex here has one central atom, and is given in its lowest form found, with whatever number of bound waters that has. Ions and ligands are crossed to fill series, so many of these species would really precipitate, polymerise or react further, or form too slowly to be seen, and none of that is considered.", "series": ["Binding of CH₂N₅⁻, to give M(III) with 2 × 5-aminotetrazolate, at a net charge of +1", "Binding of L, with a charge of −1, to give Co(III) with 2 × L, at a net charge of +1", "Binding of CH₂N₅⁻, to give Co(III) with n × 5-aminotetrazolate, at a net charge of +3 − n"], "method": {"solvent": "There are two models of the water, both inside a continuum. The fuller one gives each solute 12 explicit outer waters, beyond any that are bound to its centre. The other has no outer waters. The continuum has no hydrogen bonds, and hydrates small or highly charged ions too weakly, so without outer waters a reaction that neutralises charge is often too favourable by many powers of ten.", "structures": "The learned potential OrbMol-v2, with a cheap continuum and corrections from DFT, searched the number of bound waters, the donors, the protons' places, the shape and the conformation. The lowest forms were then relaxed in B3LYP-D4 by PySCF, in C-PCM water with SMD's radii, with def2-SVP on H to F, def2-TZVP on heavier atoms (less the main groups' f functions), and diffuse functions on N, chalcogens and halogens. They were ranked by their free energy in ωB97M-V, the main method, less 8 kJ/mol for each bound water, which is our estimate of its gain from outer waters. The lowest was given outer waters, as were any close second and any likely form with one or two more bound waters, which may last only among outer ones. The lowest of those was then taken, by that method and the potential's vibrations, or by DFT's own where those were in doubt. It's used in every method. The model with no outer waters uses the form from which that cluster was begun, which needn't be its own lowest. Except under its clusters, a species is described below as it is with no outer waters.", "outer_waters": "The learned potential searched about 250 arrangements of the outer waters on that form, and B3LYP-D4 relaxed the whole of the likeliest cluster in which the solute keeps its protons and ligands. Its vibrations are from one-sided differences of DFT's forces, less the potential's estimate of their anharmonic error. A solute X has the chemical potential of X(H₂O)₁₂, less that of (H₂O)₁₂ at a twelfth of the liquid's concentration. One minimum so stands for the liquid's many arrangements. Bound waters may come off as it relaxes, which leaves more than 12 outer ones, and those further ones are subtracted at water's own chemical potential. The solute's conformation isn't searched again among the waters, so it may keep an inner hydrogen bond that they would really open. A free ligand, or an ion with only water's ligands, usually has the mean of two or three independent searches. Any CCSD(T) value with outer waters is ωB97M-V's, plus what CCSD(T) changes in the reaction without them, in which each proton is for this counted as H₃O⁺ less H₂O. There is none if a species has another form among the waters.", "free_energies": "All methods share the terms for nuclear motion: a rigid rotor with B3LYP-D4's unscaled harmonic vibrations, from differences of its forces, with Grimme's free-rotor entropy for modes under about 100 cm⁻¹. Small imaginary wavenumbers, which waters' nearly free turns often give, count as real. The terms include the spin's multiplicity and the symmetry number, which for a complex and its clusters is that of its donors on the nearest ideal polyhedron, halved if it's chiral and its ligand isn't. A linear complex has the whole molecule's, if that is larger. Other forms, conformers and orbital degeneracy aren't counted. Solutes are at 1 mol/L, and water is the pure liquid.", "stand_ins": "So it searched again, with a closed-shell element standing in for the centre, for the forms of [Co(CH₂N₅)(H₂O)₅]²⁺, and for the forms of [Co(CH₂N₅)(CH₃N₅)(OH)(H₂O)₃]⁺. DFT relaxed both results with the real element, and the second was taken if it was clearly lower or a new form.", "energies": "Final energies are single points by PySCF, in the def2-TZVPD basis with density fitting, in SMD's continuum of water at 25 °C, with SMD18's radii for Br and I and at least 2 Å for each metal. Elements past Kr have def2's scalar-relativistic core potentials, and there is no other relativity, no spin–orbit coupling and no counterpoise correction. The second continuum is C-PCM, with 1.2 times the van der Waals radii (1.32 Å for H, and at least 2.4 Å for metals) and no surface tensions. The values in a vacuum are on the same structures. There most ions with two or more negative charges don't bind their last electrons, which only the basis holds in. Open shells are unrestricted. Several fillings of the centre's open shell were tried where its levels lie close. ", "water": "With outer waters, a water molecule's chemical potential is the step from (H₂O)₁₂ to (H₂O)₁₃, by the means of about 16 searches of each. Without them, it's that of one molecule in the continuum, at 55.34 mol/L.", "properties": "Charges, spins and Wiberg's bond orders are of ωB97M-V's orbitals in SMD, in intrinsic atomic orbitals that are built on the free atoms' Hartree–Fock orbitals. The frontier levels are that calculation's too, where the lowest empty one is often a diffuse state, and the dipole is about the centre of mass.", "tests": "Of 464 species that were searched again with twice the starts, 13 came out over 14 kJ/mol lower with outer waters, which is 2.5 powers of ten in a constant, and 13 as much higher. The largest fall was 25 kJ/mol. Of 925 searches of outer waters on ions that had several, 1 ended over 25 kJ/mol above their middle one, or the lower of two. Such a stray is left out, but wouldn't be noticed in a complex with a ligand, which nearly always has only one. In 189 reactions with no outer waters, ωB97M-V/def2-QZVPPD was 2.9 kJ/mol from the main method on average (4.2% of their free energies' mean size). In 189 reactions with no outer waters, ωB97M-V by Psi4 was 0.9 kJ/mol from the main method on average (1.3% of their free energies' mean size).", "runs": "The runs below include those on rival forms, whose warnings needn't apply to the forms that are used."}, "doubts": ["Some of these results are doubtful; see the notes after them."], "free_energy's_parts_kJ_per_mol": {"ωB97M-V energy in a vacuum": -948.9, "ωB97M-V SMD solvation": 859.3, "B3LYP-D4 nuclear motion, with spin and symmetry": 60.7, "total with no outer waters": -28.9, "ωB97M-V change to the model with outer waters": 2.1, "total with 12 outer waters": -26.7}, "species": [{"species": "[Co(CH₂N₅)(H₂O)₅]²⁺", "spin": "quintet", "spins_tried": ["singlet", "quintet"], "ωB97M-V_⟨S²⟩": 6.016, "coordination_number": 6, "shape": "octahedral", "opposite_each_other": ["H₂O and H₂O", "H₂O and H₂O", "H₂O and ring N (like atom 1) of CH₂N₅"], "bonds_to_the_centre": [{"donor": "ring N (like atom 1) of CH₂N₅", "B3LYP-D4_lengths_Å": [2.127], "ωB97M-V_bond_orders": [0.19]}, {"donor": "H₂O", "B3LYP-D4_lengths_Å": [2.099, 2.107, 2.112, 2.132, 2.169], "ωB97M-V_bond_orders": [0.17, 0.17, 0.16, 0.16, 0.14]}], "ωB97M-V_charges_e": {"Co": 1.43, "CH₂N₅": 0.07, "H₂O, on average": 0.1}, "ωB97M-V_spin_on_the_centre": 2.8, "most_positive_proton": {"on": "O", "ωB97M-V_charge_e": 0.44, "B3LYP-D4_bond_length_Å": 0.972}, "ωB97M-V_levels_eV": {"highest filled": -9.829, "lowest empty": -2.794}, "ωB97M-V_dipole_D": 20.7, "ωB97M-V_SMD_solvation_energy_kJ_per_mol": -954.1, "B3LYP-D4_zero_point_energy_kJ_per_mol": 460.9, "symmetry_number": 4, "searched": {"relaxations by the learned potential": 660, "constitutions ranked by DFT": 63, "forms that DFT began to relax": 27}, "other_forms": [{"form": "[Co(CH₂N₅)(H₂O)₅]²⁺", "spin": "quintet", "shape": "octahedral", "donors": {"ring N (like atom 2) of CH₂N₅": 1, "H₂O": 5}}, {"form": "[Co(CH₃N₅)(OH)(H₂O)₄]²⁺", "spin": "singlet", "shape": "octahedral", "donors": {"ring N (like atom 1) of CH₃N₅": 1, "H₂O": 4, "OH": 1}, "the_ligands'_movable_protons_are_on": {"ring N (like atom 1)": 1}}], "forms_compared_with_outer_waters": {"about": "Each is from its own search, and as DFT left it. Their free energies are by ωB97M-V and the learned potential's vibrations, and are unsure by about 10 kJ/mol. ", "forms": [{"form": "[Co(CH₂N₅)(H₂O)₅]²⁺", "spin": "quintet", "shape": "octahedral", "donors": {"ring N (like atom 1) of CH₂N₅": 1, "H₂O": 5}, "free_energy_kJ_per_mol": 0}, {"form": "[Co(CH₂N₅)(H₂O)₅]²⁺", "spin": "quintet", "shape": "octahedral", "donors": {"ring N (like atom 2) of CH₂N₅": 1, "H₂O": 5}, "free_energy_kJ_per_mol": 4}, {"form": "[Co(CH₃N₅)(OH)(H₂O)₄]²⁺", "spin": "singlet", "shape": "octahedral", "donors": {"ring N (like atom 1) of CH₃N₅": 1, "H₂O": 4, "OH": 1}, "the_ligands'_movable_protons_are_on": {"ring N (like atom 1)": 1}, "free_energy_kJ_per_mol": 23}]}, "its_clusters_with_outer_waters": [{"hydrogen_bonds_given_to_the_outer_waters": 10, "hydrogen_bonds_taken_from_them": 3, "ωB97M-V_charge_on_them_e": 0.54, "B3LYP-D4_bonds_to_the_centre_Å": {"ring N (like atom 1) of CH₂N₅": [2.212], "H₂O": [2.059, 2.108, 2.145, 2.155, 2.183]}, "ωB97M-V_chemical_potential_less_that_with_no_outer_waters_kJ_per_mol": -25.6}]}, {"species": "CH₂N₅⁻", "spin": "singlet", "most_positive_proton": {"on": "N", "ωB97M-V_charge_e": 0.323, "B3LYP-D4_bond_length_Å": 1.018}, "ωB97M-V_most_negative_donor's_charge_e": -0.46, "ωB97M-V_levels_eV": {"highest filled": -8.246, "lowest empty": 1.527}, "ωB97M-V_dipole_D": 6.86, "ωB97M-V_SMD_solvation_energy_kJ_per_mol": -283.6, "B3LYP-D4_zero_point_energy_kJ_per_mol": 131.9, "symmetry_number": 1, "searched": {"relaxations by the learned potential": 176, "constitutions ranked by DFT": 1, "forms that DFT began to relax": 3}, "its_clusters_with_outer_waters": [{"hydrogen_bonds_given_to_the_outer_waters": 1, "hydrogen_bonds_taken_from_them": 5, "ωB97M-V_charge_on_them_e": -0.41, "ωB97M-V_chemical_potential_less_that_with_no_outer_waters_kJ_per_mol": 4.0}, {"hydrogen_bonds_given_to_the_outer_waters": 1, "hydrogen_bonds_taken_from_them": 6, "ωB97M-V_charge_on_them_e": -0.39, "ωB97M-V_chemical_potential_less_that_with_no_outer_waters_kJ_per_mol": 0.6}, {"hydrogen_bonds_given_to_the_outer_waters": 2, "hydrogen_bonds_taken_from_them": 6, "ωB97M-V_charge_on_them_e": -0.38, "ωB97M-V_chemical_potential_less_that_with_no_outer_waters_kJ_per_mol": 3.7}]}, {"species": "[Co(CH₂N₅)(CH₃N₅)(OH)(H₂O)₃]⁺", "spin": "singlet", "spins_tried": ["singlet", "quintet"], "coordination_number": 6, "shape": "octahedral", "opposite_each_other": ["H₂O and OH", "H₂O and ring N (like atom 1) of CH₃N₅", "H₂O and ring N (like atom 2) of CH₂N₅"], "bonds_to_the_centre": [{"donor": "ring N (like atom 2) of CH₂N₅", "B3LYP-D4_lengths_Å": [1.888], "ωB97M-V_bond_orders": [0.47]}, {"donor": "ring N (like atom 1) of CH₃N₅", "B3LYP-D4_lengths_Å": [1.917], "ωB97M-V_bond_orders": [0.43]}, {"donor": "OH", "B3LYP-D4_lengths_Å": [1.856], "ωB97M-V_bond_orders": [0.56]}, {"donor": "H₂O", "B3LYP-D4_lengths_Å": [1.965, 1.969, 1.982], "ωB97M-V_bond_orders": [0.28, 0.27, 0.26]}], "ωB97M-V_charges_e": {"Co": 1.4, "CH₂N₅": -0.59, "CH₃N₅": 0.26, "H₂O, on average": 0.16, "OH": -0.53}, "the_ligands'_movable_protons_are_on": {"ring N (like atom 1)": 1}, "most_positive_proton": {"on": "O", "ωB97M-V_charge_e": 0.446, "B3LYP-D4_bond_length_Å": 0.973}, "ωB97M-V_levels_eV": {"highest filled": -8.908, "lowest empty": -0.16}, "ωB97M-V_dipole_D": 13.2, "ωB97M-V_SMD_solvation_energy_kJ_per_mol": -347.6, "B3LYP-D4_zero_point_energy_kJ_per_mol": 558.1, "symmetry_number": 0.5, "searched": {"relaxations by the learned potential": 868, "constitutions ranked by DFT": 96, "forms that DFT began to relax": 27}, "other_forms": [{"form": "[Co(CH₂N₅)₂(H₂O)₄]⁺", "spin": "quintet", "shape": "octahedral", "donors": {"ring N (like atom 1) of CH₂N₅": 2, "H₂O": 4}}, {"form": "[Co(CH₂N₅)(CH₃N₅)(OH)(H₂O)₃]⁺", "spin": "singlet", "shape": "octahedral", "donors": {"ring N (like atom 1) of CH₃N₅": 1, "ring N (like atom 1) of CH₂N₅": 1, "H₂O": 3, "OH": 1}, "the_ligands'_movable_protons_are_on": {"ring N (like atom 1)": 1}}, {"form": "[Co(CH₂N₅)₂(H₂O)₄]⁺", "spin": "singlet", "shape": "octahedral", "donors": {"ring N (like atom 1) of CH₂N₅": 2, "H₂O": 4}}], "B3LYP-D4_harmonic_wavenumbers_cm⁻¹": "23 37 44 96 115 122 144 157 188 197 203 212 221 224 241 277 280 294 304 308 317 347 367 388 417 429 434 451 459 469 518 579 596 628 653 686 714 734 754 757 766 771 777 781 795 917 1009 1043 1055 1074 1079 1096 1114 1156 1201 1220 1270 1336 1362 1465 1465 1499 1508 1546 1582 1588 1621 1635 1713 3287 3406 3552 3575 3639 3657 3664 3696 3718 3727 3772 3791", "B3LYP-D4_atoms_Å": "Co 0.000 0.000 0.000; N -0.581 -4.169 -3.015; C -0.175 -3.381 -1.973; N -0.544 -2.106 -1.794; N 0.143 -1.745 -0.707; N 0.881 -2.707 -0.244; N 0.707 -3.770 -1.025; H -1.456 -3.901 -3.457; H -0.488 -5.171 -2.865; N 0.070 -0.771 3.344; C -1.055 -0.866 2.654; N -1.227 -0.607 1.342; N -2.533 -0.798 1.050; N -3.171 -1.163 2.088; N -2.280 -1.219 3.101; H 0.905 -0.528 2.789; H 0.104 -1.021 4.327; O -0.128 1.852 0.657; O 1.489 -0.216 1.087; O -1.494 0.344 -1.257; O 1.204 0.626 -1.422; H -2.564 -1.491 4.044; H 0.473 1.982 1.412; H -1.011 2.113 0.972; H 1.834 -1.111 0.932; H -2.346 0.245 -0.788; H -1.459 -0.440 -1.861; H 1.040 1.558 -1.650; H 2.105 0.602 -1.049", "forms_compared_with_outer_waters": {"about": "Each is from its own search, and as DFT left it. Their free energies are by ωB97M-V and the learned potential's vibrations, and are unsure by about 10 kJ/mol. ", "forms": [{"form": "[Co(CH₂N₅)(CH₃N₅)(OH)(H₂O)₃]⁺", "spin": "singlet", "shape": "octahedral", "donors": {"ring N (like atom 2) of CH₂N₅": 1, "ring N (like atom 1) of CH₃N₅": 1, "H₂O": 3, "OH": 1}, "the_ligands'_movable_protons_are_on": {"ring N (like atom 1)": 1}, "free_energy_kJ_per_mol": 0}, {"form": "[Co(CH₂N₅)₂(H₂O)₄]⁺", "spin": "quintet", "shape": "octahedral", "donors": {"ring N (like atom 1) of CH₂N₅": 2, "H₂O": 4}, "free_energy_kJ_per_mol": 17}]}, "its_clusters_with_outer_waters": [{"hydrogen_bonds_given_to_the_outer_waters": 5, "hydrogen_bonds_taken_from_them": 5, "ωB97M-V_charge_on_them_e": 0.21, "B3LYP-D4_bonds_to_the_centre_Å": {"ring N (like atom 2) of CH₂N₅": [1.899], "ring N (like atom 1) of CH₃N₅": [1.915], "OH": [1.868], "H₂O": [1.953, 1.954, 1.97]}, "ωB97M-V_chemical_potential_less_that_with_no_outer_waters_kJ_per_mol": -29.8}], "the_first_cluster's_B3LYP-D4_atoms_Å": "Co 0.000 0.000 0.000; N -0.471 -3.839 -3.473; C -0.115 -3.160 -2.344; N -0.396 -1.870 -2.107; N 0.201 -1.640 -0.937; N 0.800 -2.689 -0.471; N 0.629 -3.681 -1.344; H -1.269 -3.467 -3.982; H -0.461 -4.853 -3.401; N -0.219 -0.624 3.348; C -1.166 -1.064 2.518; N -1.216 -0.886 1.185; N -2.332 -1.487 0.731; N -2.976 -1.998 1.707; N -2.283 -1.744 2.836; H 0.669 -0.401 2.890; H -0.216 -0.963 4.305; O -0.246 1.714 0.903; O 1.459 -0.364 1.109; O -1.461 0.486 -1.230; O 1.232 0.852 -1.256; H -2.533 -2.170 3.770; H 0.519 1.924 1.494; H -1.089 1.791 1.446; H 1.781 -1.263 0.942; H -2.370 0.628 -0.803; H -1.537 -0.263 -1.860; H 1.083 1.848 -1.308; H 2.123 0.730 -0.886; O -1.646 2.868 -2.708; H -1.545 2.733 -3.663; H -1.534 1.978 -2.306; O -0.121 -4.094 4.766; H 0.625 -3.590 5.125; H 0.009 -4.087 3.785; O 2.094 1.873 2.290; H 2.126 0.982 1.846; H 2.803 2.403 1.895; O 0.071 -4.147 2.050; H 0.377 -3.413 1.488; H 0.300 -4.944 1.519; O -2.582 -3.013 5.201; H -2.575 -2.442 5.985; H -1.673 -3.411 5.152; O -5.495 -0.972 0.386; H -6.278 -0.740 0.909; H -4.930 -1.484 0.994; O -3.750 1.096 -0.154; H -4.449 0.410 -0.031; H -4.105 1.813 -0.736; O 0.705 -6.067 0.108; H 0.757 -5.305 -0.525; H 1.603 -6.431 0.141; O 0.698 3.437 -1.326; H 0.334 3.440 -0.424; H -0.104 3.410 -1.898; O -2.553 1.852 2.151; H -3.103 1.630 1.357; H -2.810 2.752 2.403; O -4.306 3.119 -1.897; H -4.454 3.985 -1.488; H -3.381 3.149 -2.237; O 2.074 1.505 5.047; H 2.122 1.629 4.072; H 2.705 0.794 5.234"}], "notes_on_the_results": {"doubts": ["[Co(CH₂N₅)(H₂O)₅]²⁺: Its CH₂N₅ has a spin population of 1.0 in ωB97M-V, and so is largely a radical. The centre's oxidation state is only formal.", "[Co(CH₂N₅)(H₂O)₅]²⁺: In a cluster with outer waters: Its CH₂N₅ has a spin population of 1.0 in ωB97M-V, and so is largely a radical. The centre's oxidation state is only formal."]}, "run_times": ["a search by a learned potential (OrbMol-v2, with a cheap continuum), with single points and forces by B3LYP-D4 in C-PCM water in PySCF, 4 runs (24 to 29 atoms): 637 to 4,268 s each on 16 vCPUs (AMD EPYC, Intel Xeon).", "relaxation of the likeliest forms by B3LYP-D4 in C-PCM water, in PySCF, 2 runs (24 atoms): 1,643 to 1,843 s each on 8 vCPUs (AMD EPYC, Intel Xeon).", "a search by a learned potential (OrbMol-v2, with a cheap continuum and a closed-shell stand-in for the centre), with single points and forces by B3LYP-D4 in C-PCM water in PySCF, 2 runs (24 to 29 atoms): 1,576 to 3,252 s each on 16 vCPUs (AMD EPYC, Intel Xeon).", "relaxation of the likeliest forms by B3LYP-D4 in C-PCM water, in PySCF, 5 runs (24 to 29 atoms): 431 to 4,836 s each on 16 vCPUs (AMD EPYC, Intel Xeon).", "a search by a learned potential (OrbMol-v2, with a cheap continuum), with single points by B3LYP-D4 in C-PCM water in PySCF, 2 runs (3 to 8 atoms): 18 to 96 s each on 8 vCPUs (AMD EPYC).", "relaxation of the likeliest forms by B3LYP-D4 in C-PCM water, in PySCF, 2 runs (3 to 8 atoms): 17 to 67 s each on 4 vCPUs (AMD EPYC).", "vibrations by B3LYP-D4 in C-PCM water, in PySCF, 2 runs (3 to 8 atoms): 5 to 66 s each on 4 vCPUs (AMD EPYC).", "def2-TZVPD single points in PySCF, in four functionals in SMD water, and in ωB97M-V also in C-PCM and a vacuum, 11 runs (3 to 24 atoms): 11 to 1,837 s each on 4 vCPUs (AMD EPYC, Intel Xeon).", "vibrations by B3LYP-D4 in C-PCM water, in PySCF, 3 runs (24 atoms): 749 to 1,335 s each on 16 vCPUs (AMD EPYC).", "a search of outer waters by a learned potential (OrbMol-v2, with a cheap continuum), 8 runs (44 to 65 atoms): 732 to 2,064 s each on 32 vCPUs (AMD EPYC).", "relaxation with outer waters by B3LYP-D4 in C-PCM water, in PySCF, 5 runs (60 to 65 atoms): 924 to 3,354 s each on 32 vCPUs (AMD EPYC, Intel Xeon).", "def2-TZVPD single points in PySCF, in three functionals in SMD water, 3 runs (60 atoms): 1,379 to 1,887 s each on 32 vCPUs (AMD EPYC).", "vibrations with outer waters by B3LYP-D4 in C-PCM water, in PySCF, 12 runs (44 to 65 atoms): 1,327 to 7,741 s each on 32 vCPUs (AMD EPYC, Intel Xeon).", "relaxation with outer waters by B3LYP-D4 in C-PCM water, in PySCF, 3 runs (44 atoms): 413 to 615 s each on 16 vCPUs (AMD EPYC, Intel Xeon).", "def2-TZVPD single points in PySCF, in three functionals in SMD water, 3 runs (44 atoms): 691 to 751 s each on 16 vCPUs (Intel Xeon).", "def2-TZVPD single points in PySCF, in four functionals in SMD water, and in ωB97M-V also in C-PCM and a vacuum, 11 runs (26 to 29 atoms): 1,182 to 2,097 s each on 8 vCPUs (AMD EPYC, Intel Xeon).", "vibrations by B3LYP-D4 in C-PCM water, in PySCF, 4 runs (29 atoms): 1,067 to 1,981 s each on 32 vCPUs (AMD EPYC, Intel Xeon).", "def2-TZVPD single points in PySCF, in three functionals in SMD water, 2 runs (65 atoms): 1,533 to 1,600 s each on 60 vCPUs (AMD EPYC, Intel Xeon)."]}